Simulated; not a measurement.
{"formula": "Li3MnAmN3", "space_group": "R-3", "property": "refractive index and optical absorption", "method": {"name": "r²SCAN by independent particles, moved to HSE06's gap, without excitons, local fields, phonons or spin–orbit coupling", "program": "dft", "known_error": "In our test on PbTe, whose gap spin–orbit coupling nearly closes, this method falsely made it a solar cell of 28% efficiency."}, "notes": ["In a magnet one shift for all transitions is crude, and those within an ion's own shell, which colour many such crystals, are missing. With Am, spin–orbit coupling could lower the edge by anything from almost nothing to about 1.2 eV, and no value from this spectrum is corrected for that. If p, d or f levels of Am form a band edge, spin–orbit coupling mixes them, which can brighten a weak or forbidden transition, though not one that parity forbids. r²SCAN misplaces the f levels of Am, so the transitions from or to them are unreliable.", "Spin–orbit coupling, which is left out, splits a partly filled f shell, and may change the gap and this spectrum markedly.", "HSE06 can hold up moments and open a false gap in a compound that is really a metal, as many with one d electron or a mixed valence are.", "The onsets share the error of HSE06's gap. We have no test on such magnets, and in our tests on four magnetic dioxides of actinides HSE06 missed the measured gap by 0.3 eV on average.", "Coordinates of k are in the reciprocal axes of the conventional cell.", "The remaining notes are on the crystal's structure and ground state.", "Nearly all the compounds of Am from which the hull is built are copies of like elements' compounds, so a missing competing phase is likelier than usual.", "A partly filled 5f shell has several states in r²SCAN, and a calculation can end in one that is up to 0.1 eV per atom above the lowest, with another gap and another ranking of the magnetic orders. In our tests against measurement, r²SCAN bound trivalent americium too weakly, by about 0.8 eV for each Am atom, and tetravalent by 0.4. So it can make americium divalent where it really isn't.", "The ground state's moments on americium are the spins alone, without the orbital moments that spin–orbit coupling brings. In trivalent americium, the usual kind, the orbital moment cancels the spin, so americium may really have no moment.", "r²SCAN puts the filled 5f levels of americium too high and the empty ones too low, so the real gap may be much wider than r²SCAN's.", "The ground state's two gaps alone don't show whether spin–orbit coupling has inverted the bands.", "With spin–orbit coupling a gap in r²SCAN is usually too narrow, unless the bands are inverted, so it needn't be nearer the real one than the gap without.", "r²SCAN can choose the wrong magnetic order, or give one to a crystal that really has none."], "caution": "Some of these results are doubtful; see the notes after them.", "values": {"refractive_index_at_long_wavelengths": 4.91, "electronic_permittivity": 24.1, "refractive_index_at_589_nm": 2.64, "refractive_index_at_589_nm_by_polarisation": {"across c": 2.39, "along c": 3.12}, "birefringence_at_long_wavelengths": 2.607, "birefringence_at_589_nm": 0.731, "abbe_number": null, "onset_of_direct_absorption_at_1_per_μm_eV": 0.64, "onset_above_band_gap_eV": 0.05, "onset_of_direct_absorption_at_10_per_μm_eV": 0.64, "direct_absorption_at_589_nm_per_μm": 24, "efficiency_of_an_ideal_solar_cell_0.5_μm_thick_by_direct_absorption_percent": 17.8}, "structure": {"cell": {"a": 5.731, "c": 18.764}, "sites": [["Li", "18f", 0.0318, 0.3947, 0.3691], ["Mn", "6c", 0, 0, 0.4368], ["Am", "6c", 0, 0, 0.154], ["N", "18f", 0.0121, 0.3087, 0.5884]], "relaxed_in": "r²SCAN", "starting_structure": "a guess, made by putting other elements into another crystal's structure, with its cell estimated from like compounds, by learned potentials and a fit to DFT's volumes"}, "ground_state": {"method": "r²SCAN", "program": "dft", "energy_above_hull_meV_per_atom": 35, "magnetic_order": "antiferromagnetic"}, "notes_on_the_results": {"notes": ["Spin–orbit coupling takes much of r²SCAN's gap, so this spectrum, which lacks it, may be far from the real one.", "Every transition is moved up by 0.25 eV, which makes the least direct gap 0.64 eV, as in HSE06. The band gap in HSE06 is 0.58 eV, and without phonons nothing is absorbed between the two.", "The transition across r²SCAN's least direct gap, at the zone-boundary point k = (0, 0.5, 1), is weak: its Kane energy 2|p|²/m is 0.29 eV, as a mean over polarisations (0.44 across c and 0.01 along c). No transition at that point up to 3.0 eV higher has a mean Kane energy of 1 eV. But absorption is strong just above that gap, so the transition across the least direct gap doesn't describe the edge.", "Up to 8 eV, the mean ε₂, smoothed by 0.1 eV, has peaks of 43 at 0.7 eV, 7.9 at 4.1 eV and 6.8 at 6.3 eV.", "Light of 589 nm lies above the direct gap, so the index there is the real part of a complex one, which we haven't tested and which can change fast with the wavelength. The mean index doesn't rise from 656 nm to 486, where it is 2.24 and 2.19, so it has no Abbe number.", "Sunlight (AM1.5G) offers 63.0 mA/cm² above the band gap of 0.58 eV, of which a film 500 nm thick on a mirror, with no reflection at its front, absorbs 61.2 by direct transitions. With only the radiative loss of a perfect absorber with that gap, a film's efficiency would be 17.8%.", "The remaining notes are on the crystal's structure and ground state.", "Against the structure on which the magnetic orders were first compared, the lowest one's relaxation shifts atoms by up to 0.10 Å."]}, "run_times": {"this_property": ["HSE06 single point with band energies (16 atoms, 50 k-points, bands at 5 k-points, spin-polarised): 4.2 min on 16 vCPUs (Intel Xeon).", "PBEsol+U single point (16 atoms, 16 k-points, spin-polarised): 9 s on 4 vCPUs (Intel Xeon).", "HSE06 single point (16 atoms, 50 k-points, spin-polarised): 2.0 min on 16 vCPUs (Intel Xeon).", "r²SCAN single point with independent-particle optics, 2 runs (16 atoms, 242 k-points, spin-polarised): 56 s (1 k-point for the optics, 53 empty bands) and 23 min (76 empty bands, k·p interpolation between the k-points) on 16 vCPUs (Intel Xeon).", "Together these used 7.9 vCPU-hours."]}}